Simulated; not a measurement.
{"material": "amorphous Zr₈₀B₂₀", "nominal_atomic_percent": {"B": 20.0, "Zr": 80.0}, "how_its_cells_were_made": "The learned potential PET-MAD-S 1.6 cooled 6 melts of about 100 atoms (starting temperature 3700 to 4300 K) at 100 to 320 K/ps, with its pressure corrected to DFT's, to 45% of their starting temperature, and then to 300 K in a few ps. VASP, in r²SCAN at one k-point, without spin, then relaxed each glass's atoms and volume at 0 K. So fast a quench leaves more disorder than a real glass has, and the composition may really crystallise or unmix.", "cell": "Number 2 of 6. One cell's values scatter about the glass's.", "atoms_in_the_cell": {"B": 20, "Zr": 80}, "structure": {"method": "A learned potential's quench, relaxed in r²SCAN by VASP.", "cubic_cell_side_angstrom": 12.559, "positions_angstrom": {"B": [[8.63, 0.98, 1.01], [4.05, 6.7, 10.57], [1.84, 0.91, 12.25], [4.18, 1.53, 9.7], [3.17, 6.53, 9.11], [5.07, 0.21, 10.46], [9.1, 5.17, 6.89], [11.68, 3.34, 8.55], [2.31, 1.79, 5.78], [8.59, 3.97, 2.08], [9.41, 2.53, 1.31], [5.14, 11.47, 5.75], [6.98, 3.81, 2.6], [9.44, 5.62, 2.23], [9.43, 6.87, 1.0], [2.06, 6.44, 0.93], [7.62, 10.69, 11.71], [1.49, 3.25, 6.11], [2.61, 7.59, 5.0], [4.72, 10.3, 4.57]], "Zr": [[7.13, 3.0, 0.18], [11.03, 8.83, 7.8], [1.42, 7.56, 7.87], [0.25, 11.71, 12.3], [9.56, 1.69, 11.43], [10.33, 9.79, 4.34], [4.58, 12.23, 8.1], [7.99, 2.78, 6.5], [8.5, 6.73, 8.94], [2.97, 9.03, 10.05], [6.48, 2.26, 9.41], [10.93, 3.77, 2.96], [2.86, 3.31, 4.07], [4.35, 4.48, 9.68], [11.31, 5.98, 7.83], [0.2, 10.86, 2.78], [6.58, 5.78, 11.02], [3.43, 6.3, 2.98], [9.29, 3.87, 9.19], [1.68, 6.3, 11.06], [2.41, 12.38, 10.14], [3.7, 2.64, 7.54], [3.4, 11.39, 0.33], [8.78, 9.51, 9.93], [7.66, 12.23, 9.68], [10.78, 9.06, 1.14], [2.12, 0.77, 2.15], [0.9, 5.43, 5.03], [5.52, 10.27, 10.67], [10.43, 7.21, 11.16], [7.78, 8.44, 12.52], [10.09, 1.3, 7.94], [0.61, 7.75, 3.01], [5.12, 1.65, 5.18], [12.52, 9.2, 10.45], [5.05, 12.16, 3.04], [4.14, 1.86, 12.09], [5.44, 7.53, 8.65], [2.99, 9.54, 3.25], [5.79, 9.59, 2.0], [12.26, 11.75, 5.76], [1.37, 4.51, 8.26], [7.14, 10.32, 4.7], [2.73, 12.09, 5.29], [0.54, 8.88, 5.44], [6.53, 5.01, 7.42], [8.42, 7.9, 3.05], [9.76, 11.52, 12.19], [0.79, 1.37, 7.58], [3.61, 5.82, 6.5], [11.19, 11.67, 9.45], [12.2, 1.56, 10.28], [12.21, 2.26, 0.55], [5.5, 7.7, 4.7], [9.48, 10.93, 7.07], [9.38, 4.69, 12.41], [8.39, 4.94, 4.41], [4.26, 7.77, 0.13], [11.13, 3.59, 6.22], [1.14, 10.59, 8.03], [11.87, 6.14, 1.04], [1.58, 4.1, 1.42], [10.76, 6.54, 4.61], [2.02, 2.95, 10.75], [6.67, 9.98, 7.59], [1.38, 8.78, 0.52], [8.35, 7.64, 6.25], [4.1, 4.95, 0.25], [5.57, 4.6, 4.39], [11.86, 4.49, 10.79], [6.58, 0.01, 0.11], [3.69, 9.4, 6.59], [6.83, 5.92, 1.59], [9.85, 0.54, 4.97], [4.94, 2.66, 2.2], [7.26, 0.12, 6.45], [8.44, 11.15, 2.14], [0.3, 1.8, 4.31], [10.72, 0.54, 2.2], [7.84, 1.74, 3.21]]}}, "density": {"method": "The volume that VASP's r²SCAN gave after the learned potential's quench.", "known_error": "Against 31 measured amorphous metals it was 3% high on average, and its root-mean-square error in a change was 9%.", "g_per_cm3": 6.3}, "resistivity": {"method": "Calculated by the Kubo–Greenwood formula, in r²SCAN without spin, by our plane-wave PAW DFT code, at 500 eV on a shifted 3×3×3 mesh. The formula's delta function is broadened to a half-width of 0.1 eV at 1/e of its height. The conductivity is averaged over the axes. The structure is VASP's relaxed one, with no thermal motion, so the temperature enters only by the Fermi function. Spin–orbit coupling, localisation beyond the cell, and a real sample's impurities, voids and surfaces are left out.", "known_error": "It narrowly missed our bar on 93 measured amorphous metals with under 40% of Mn, Fe and Co. It was about 10% low on average, and the root-mean-square error of the logarithm was 26% (32% among films), against 53% for one constant. By a split made afterwards, the 71 that are based on transition metals give 21% against 28%, with 83% of clearly different pairs in the right order, where our bar is 85%. All ten that measure over 300 µΩ cm came out at 0.4 to 0.7 of that. Only one of the 93 held nitrogen, and none was a boride or phosphide of an early transition metal.", "cautions": ["Some of these results are doubtful; see the notes after them."], "at_300_k_microohm_cm": 168.0, "at_other_broadenings_microohm_cm": {"0.05 eV": 177.0, "0.2 eV": 162.0, "0.4 eV": 157.0}, "notes_on_the_results": {"cautions": ["In this cell, the program found no broadening at which the conductivity is level at 300 K.", "Among the checked alloys that were calculated at 100 to 200 µΩ cm, one constant did as well as this method (22%), so a small difference from another such alloy may not be real."]}}, "density_of_states": {"method": "Our sums over the same levels, in r²SCAN without spin, by our plane-wave PAW DFT code, each broadened by exp(−x²/s²) with s = 0.15 eV, and counting both spins.", "known_error": "It wasn't checked against measurements. A measured Sommerfeld coefficient is larger than the bare one, by the electrons' coupling to vibrations and spins.", "at_the_fermi_level_per_ev_and_atom": 0.89}, "run_times": ["r²SCAN ground state and Kubo–Greenwood sums in our DFT code (100 atoms): 253 s on 16 vCPUs (AMD EPYC)."]}